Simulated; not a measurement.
{"formula": "SrZn2In2", "space_group": "I4/mmm", "property": "orbital make-up of the electronic states", "method": {"name": "r²SCAN, with Löwdin's projections of the states", "program": "our DFT code", "known_error": "In our tests on 61 crystals, our DFT code and VASP agreed within 0.05 eV on a centre and 1 point on a share nine times in ten, but another choice of orbitals often changes a share by 10 to 60% of itself, and typically moves a centre by 0.1 eV, or by 0.3 for an early metal's d and 0.7 for a metal's p."}, "notes": ["Our DFT code projects the states on free atoms' orbitals, made orthogonal by Löwdin's method, and our own script averages over energy, so counts and shares are approximate.", "A shell's centre is the mean energy of the middle 80% of its filled states, over all its element's atoms, and its marks are the means around their 10% and 90% points. Its count includes its share of the bonds, so a formally empty shell has one too.", "In our tests against measurement (in arXiv:1505.05245 and arXiv:2007.11150), r²SCAN put the d states of Zn and Cd 1.6 to 3.2 eV too high.", "Energies are from the Fermi level, and states are counted down to −17 eV. A shell may have gaps between its marks, so its centre is a mean and needn't be a level. Weight in a distant band can pull a mark far out, and the centre too.", "Densities of states are of both spins, and are converged to about 5%, except beside narrow peaks and in dips. Those at the Fermi level are averaged over about 0.1 eV, so beside a steep edge they take in its tail.", "The rest of the states lies in shells that aren't named, such as most elements' outer s, or in no orbital, as between the atoms. Most metals' empty p shells aren't projected on, so their neighbours' counts and shares take in part of that weight.", "The empty d shell of Sr is projected on for the shares, and not for the counts.", "The d shell of Sr is wide enough to take in part of the neighbours' states, so its weight at the Fermi level can be too high.", "These states are calculated without spin–orbit coupling, which would split In 5p."], "caution": "The crystal's structure or ground state is in some doubt; see the notes after the results.", "values": {"filled_shells": {"Zn 3d": {"electrons_per_atom": 10.0, "centre_eV": -7.45, "lower_mark_eV": -7.7, "upper_mark_eV": -7.3}, "In 5s": {"electrons_per_atom": 1.5, "centre_eV": -5.71, "lower_mark_eV": -8.2, "upper_mark_eV": -1.9}, "In 5p": {"electrons_per_atom": 3.1, "centre_eV": -2.27, "lower_mark_eV": -6.0, "upper_mark_eV": -0.4}}, "states_at_the_fermi_level_per_eV_per_atom": 0.34, "mean_states_per_eV_per_atom_in_ranges_from_the_fermi_level": {"−1.5 to 0 eV": 0.48, "−0.3 to 0 eV": 0.39, "0 to 0.3 eV": 0.33, "0 to 1.5 eV": 0.27}, "shares_at_the_fermi_level_percent": {"In 5p": 56, "Sr 4d": 23, "In 5s": 5, "Zn 3d": 1, "the rest": 15}, "states_at_the_fermi_level_per_eV_per_atom_of_its_element": {"Sr 4d": 0.39, "Zn 3d": 0.01, "In 5s": 0.044, "In 5p": 0.48}}, "structure": {"cell": {"a": 4.583, "c": 11.529}, "sites": [["Sr", "2a", 0, 0, 0], ["Zn", "4d", 0, 0.5, 0.25], ["In", "4e", 0, 0, 0.3763]], "relaxed_in": "r²SCAN", "starting_structure": "a calculated one from the Alexandria database"}, "ground_state": {"method": "r²SCAN", "program": "our DFT code", "energy_above_hull_meV_per_atom": 77, "magnetic_order": "none"}, "notes_on_the_results": {"notes": ["Within 1.5 eV of the Fermi level the density of states, per eV and atom and averaged over about 0.1 eV, is highest (0.63) at −1.05 eV. It stays above half of that from −1.58 to +0.42 eV, which reaches beyond those 1.5 eV. Within 1.5 eV of the Fermi level it is lowest (0.20) at the upper end of that range.", "The remaining notes are on the crystal's structure and ground state.", "Another structure of this formula, one built by analogy with a form of SrHg₂In₂, in space group I4/mmm too but with its atoms arranged differently, lies 53 meV per atom below the crystal."]}, "run_times": {"this_property": ["Our DFT code, r²SCAN single point with density of states, 2 runs (5 atoms, 8×8×8 k-mesh, 16×16×16 k-mesh for the density of states): 36 to 47 s each on 4 vCPUs (Intel Xeon).", "Of these, the runs added for the analysis of the shells (methods run: r²SCAN) used 3.1 vCPU-minutes.", "Of these, the runs added for the analysis of the Fermi level (methods run: r²SCAN) used 2.4 vCPU-minutes.", "A calculation may also rest on runs that weren't added for it."]}}